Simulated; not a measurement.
{"formula": "Sn2TeS6", "space_group": "P-31m", "property": "dielectric response", "method": {"name": "r²SCAN perturbation theory for the field, and r²SCAN+rVV10 finite displacements for the vibrations, at 0 K", "program": "dft", "known_error": "In our tests against measurements, in r²SCAN, electronic permittivities of main-group and closed-shell compounds were typically 4% too high (65 crystals), and static ones from 20 to 40 were 16% off (20, mostly measured at room temperature)."}, "notes": ["In our tests on crystals that have gaps under 1.5 eV and no Pb or Bi, the electronic permittivity was up to 40% off.", "The indices and the reflectance, at normal incidence, hold well below the gap and above the vibrations, and the polarisability is by Clausius and Mossotti's relation. A single permittivity is a mean over directions, and the single index and the reflectance follow from the mean electronic permittivity. The principal indices are listed lowest first, and the birefringence is their spread.", "Tensors have x along a and y in the plane of a and b, and a Born tensor is that of the atom at its site's listed position, with a row for each direction of the field.", "The listed frequencies are harmonic, at Γ and transverse, with each degenerate set given once. Stability away from Γ wasn't calculated.", "The values leave out spin–orbit coupling.", "The remaining notes are on the crystal's structure and ground state.", "Without spin–orbit coupling, a narrow gap in r²SCAN+rVV10 of a compound of Sb, Te, Hg or Tl can be too wide as well as too narrow."], "values": {"static_permittivity": 32.6, "electronic_permittivity": 9.01, "ionic_permittivity": 23.6, "refractive_index": 3.0, "principal_refractive_indices": [2.372, 3.271, 3.271], "birefringence": 0.899, "reflectance_below_the_gap": 0.25, "electronic_polarisability_Å3_per_formula_unit": 37.2, "static_permittivity_tensor": [[45.8, 0, 0], [0, 45.8, 0], [0, 0, 6.32]], "electronic_permittivity_tensor": [[10.7, 0, 0], [0, 10.7, 0], [0, 0, 5.63]], "born_charges_e": [{"site": "Sn", "mean": 3.97, "tensor": [[5.38, 0, 0], [0, 5.38, 0], [0, 0, 1.16]]}, {"site": "Te", "mean": 5.77, "tensor": [[7.53, 0, 0], [0, 7.53, 0], [0, 0, 2.24]]}, {"site": "S", "mean": -2.29, "tensor": [[-4.11, 0, -0.75], [0, -1.99, 0], [-0.45, 0, -0.76]]}], "infrared_active_frequencies_cm-1": [69, 130, 132, 143, 232, 264, 335], "permittivity_that_each_adds": [0.0, 15.6, 0.11, 7.07, 0.76, 0.02, 0.13], "other_optical_frequencies_cm-1": [70, 146, 215, 244, 254, 264, 272, 295, 299], "highest_polar_longitudinal_frequency_cm-1": 346}, "structure": {"cell": {"a": 6.427, "c": 5.988}, "sites": [["Sn", "2c", "1/3", "2/3", 0], ["Te", "1a", 0, 0, 0], ["S", "6k", 0.3456, 0, 0.2485]], "relaxed_in": "r²SCAN+rVV10", "starting_structure": "a calculated one from the Alexandria database"}, "ground_state": {"method": "r²SCAN+rVV10", "program": "dft", "energy_above_hull_meV_per_atom": 38, "magnetic_order": "none"}, "notes_on_the_results": {"notes": ["Of the 23.6 that the ions add to the mean permittivity, 15.6 comes from the vibration at 130 cm⁻¹ (kinetic energy 56% Te and 44% S) and 7.07 from that at 143 cm⁻¹ (45% S, 41% Sn and 15% Te). The polar vibrations' mean frequency, weighted by what each adds and taken over inverse squares, is 135 cm⁻¹.", "The lowest optical vibration's kinetic energy is 56% Te, 28% Sn and 16% S, and the highest one's 66% S, 21% Sn and 13% Te.", "The structure's symmetry forbids piezoelectricity."]}, "run_times": {"this_property": ["r²SCAN+rVV10 finite-difference Γ-point phonons with their ground state (9 atoms, 81 k-points): 46 s on 16 vCPUs (Intel Xeon).", "r²SCAN DFPT permittivity and Born charges with their ground state (9 atoms, 81 k-points, further k-points of its own for the field's response): 24 s on 16 vCPUs (Intel Xeon).", "Together these used 19 vCPU-minutes."]}}